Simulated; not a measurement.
{"formula": "C2H6ClN5", "space_group": "P2_12_12_1", "property": "effective masses", "method": {"name": "r²SCAN+rVV10 without spin–orbit coupling or phonons, as the bare bands' conductivity masses, averaged over each edge's carriers at 300 K", "program": "The DFT code and BoltzTraP2 26.3.1"}, "notes": ["A carrier's mass is the harmonic mean over directions.", "The distance to the next band is the least at one k-point, among the states within 0.1 eV of the edge.", "Values are capped at 50 mₑ. A heavier mass is only rough, and the interpolation's noise can make it far too light.", "Coordinates of k are in the reciprocal axes of the conventional cell.", "The remaining notes are on the crystal's structure and ground state.", "In a crystal of molecules, the gap in r²SCAN+rVV10 was typically 35 to 45% narrower than by G₀W₀ in our tests."], "caution": "Some of these results are doubtful; see the notes after them.", "structure": {"cell": {"a": 5.485, "b": 6.773, "c": 15.882}, "sites": [["C", "4a", 0.0391, 0.1955, 0.1393], ["C", "4a", 0.1522, 0.9692, 0.3883], ["H", "4a", 0.1373, 0.458, 0.9822], ["H", "4a", 0.1687, 0.0742, 0.1382], ["H", "4a", 0.1252, 0.516, 0.7917], ["H", "4a", 0.1736, 0.3602, 0.7115], ["H", "4a", 0.1938, 0.1102, 0.4166], ["H", "4a", 0.1679, 0.4893, 0.5563], ["N", "4a", 0.0479, 0.3591, 0.0924], ["N", "4a", 0.1633, 0.7087, 0.3161], ["N", "4a", 0.2121, 0.1216, 0.8326], ["N", "4a", 0.2286, 0.3975, 0.0324], ["N", "4a", 0.2459, 0.5663, 0.2606], ["Cl", "4a", 0.0721, 0.1708, 0.6]], "relaxed_in": "r²SCAN+rVV10", "starting_structure": "a measured one from the Crystallography Open Database"}, "values": {"electron_mass_mₑ": 6.9, "electron_masses_by_direction_mₑ": {"along a": 3.1, "along b": 9.6, "along c": "over 50"}, "electron_density_of_states_mass_mₑ": 8.3, "effective_density_of_conduction_states_at_300_K_per_cm3": 6e+20, "conduction_bottom_at": "zone-boundary point k = (0.5, 0, 0)", "distance_to_the_next_conduction_band_eV": 0.0, "hole_mass_mₑ": 10, "hole_masses_by_direction_mₑ": {"along c": 7.0, "along b": 7.8, "along a": 33}, "hole_density_of_states_mass_mₑ": 9.8, "effective_density_of_valence_states_at_300_K_per_cm3": 7.7e+20, "valence_top_at": "near k = (0.18, 0, 0)", "distance_to_the_next_valence_band_eV": 0.0}, "ground_state": {"method": "r²SCAN+rVV10", "program": "dft", "energy_above_hull_meV_per_atom": 335, "magnetic_order": "none"}, "notes_on_the_results": {"notes": ["Electrons, whose edge lies at the zone-boundary point k = (0.5, 0, 0): 3.09 mₑ along a, 9.60 along b and 170 along c, with a harmonic mean of 6.91. Their density-of-states mass, with all bands and valleys, is 8.34 mₑ. Two bands meet at the edge, to within 5 meV.", "HSE06 puts the valence top at Γ, so the holes' masses may differ from these.", "The remaining notes are on the crystal's structure and ground state.", "Its volume ends 5% smaller than in the measured structure from which it began. The calculation leaves out thermal and zero-point expansion."], "on_the_method": {"known_error": "We have no test on crystals of molecules or on bands as narrow as its electrons' and holes', whose masses depend strongly on the functional, and whose real carriers often hop as small polarons."}}, "run_times": {"this_property": ["r²SCAN+rVV10 single point with band energies, 6 runs (56 atoms, 18 k-points): from 10 s (bands at 2 k-points) to 3.0 min (bands at 320 k-points) on 16 vCPUs, summing to 8.9 min.", "BoltzTraP2, band interpolation and Boltzmann transport (56 atoms, 16 bands, 176 irreducible k-points): 4 s on 4 vCPUs (Intel Xeon).", "Together these used 2.4 vCPU-hours."]}}